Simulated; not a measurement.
{"formula": "La6Ru2In", "space_group": "C2/m", "property": "electric field gradients and quadrupole couplings", "method": {"name": "r²SCAN", "program": "dft", "known_error": "In our tests on 74 crystals, 83 quadrupole couplings of various elements lay typically 10% from the measured ones, and within 25% four times in five, though small ones can be far off."}, "notes": ["The gradients are for atoms at rest. Vzz is the tensor's principal value of largest size. A coupling is the size of eQVzz/h, for the isotope's tabulated quadrupole moment Q (Stone, IAEA, INDC(NDS)-0833, 2021). A site's number counts its element's sites in the structure's order.", "Spin–orbit coupling is left out, which can move the gradients at and beside In. In our tests it moved some heavy elements' by next to nothing, and Bi's in Bi₂Se₃ by over half.", "At La1, La2, La3 and Ru, a coarser mesh of k-points may change the gradient by up to a quarter, or by 0.04 × 10²¹ V/m² where it is small."], "values": {"sites": {"La1": {"Vzz_1e21_V_per_m2": -12.0, "asymmetry": 0.57, "isotope": "139La", "quadrupole_coupling_size_MHz": 59.9, "highest_NQR_line_MHz": 12.4}, "La2": {"Vzz_1e21_V_per_m2": 17.1, "asymmetry": 0.39, "isotope": "139La", "quadrupole_coupling_size_MHz": 85.2, "highest_NQR_line_MHz": 18.0}, "La3": {"Vzz_1e21_V_per_m2": -6.31, "asymmetry": 0.03, "isotope": "139La", "quadrupole_coupling_size_MHz": 31.4, "highest_NQR_line_MHz": 6.73}, "Ru": {"Vzz_1e21_V_per_m2": 14.8, "asymmetry": 0.07, "isotope": "101Ru", "quadrupole_coupling_size_MHz": 165, "highest_NQR_line_MHz": 49.4}, "In": {"Vzz_1e21_V_per_m2": -3.78, "asymmetry": 0.56, "Vzz_axis": "at 13° to its shortest bond (to La)", "isotope": "115In", "quadrupole_coupling_size_MHz": 70.6, "highest_NQR_line_MHz": 11.5}}}, "structure": {"cell": {"a": 10.775, "b": 5.264, "c": 9.424, "beta": 97.23}, "sites": [["La", "4i", 0.0728, 0, 0.3534], ["La", "4i", 0.3014, 0, 0.8779], ["La", "4i", 0.384, 0, 0.3385], ["Ru", "4i", 0.2715, 0, 0.6176], ["In", "2a", 0, 0, 0]], "relaxed_in": "r²SCAN", "starting_structure": "a calculated one from the Alexandria database"}, "ground_state": {"method": "r²SCAN", "program": "dft", "energy_above_hull_meV_per_atom": 60, "magnetic_order": "none"}, "notes_on_the_results": {"notes": ["By Löwdin's projections, In's p orbital along the axis of Vzz holds 0.79 electrons, and the two across it 0.80 each on average. These counts move charge from anions to cations, so they compare only between sites with like neighbours, and to about 0.03 electron. In our tests an imbalance of under 0.2 electron followed the gradient poorly."]}, "run_times": {"this_property": ["r²SCAN single point with electric field gradients, 2 runs (9 atoms): 19 s (720 k-points) and 43 s (1,512 k-points) on 16 vCPUs (AMD EPYC).", "r²SCAN single point (9 atoms, 360 k-points): 17 s on 16 vCPUs (AMD EPYC).", "Together these used 21 vCPU-minutes."]}}